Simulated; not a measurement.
{"formula": "PdAuBi2", "space_group": "P-3m1", "property": "Bader charges", "method": {"name": "r²SCAN, with Bader's analysis of the density", "program": "our DFT code", "known_error": "In our tests on over 100 crystals, our DFT code's and VASP's mean charges of an element differed by 0.01 e in the median, and by about 0.3 e at most, in perchlorates, where our DFT code's match a calculation with all the electrons."}, "notes": ["A Bader charge is not an oxidation state: in a salt it's usually smaller, and in an alloy it also counts how the atoms share the space.", "Our own script averages the atoms' charges, and gives any maximum of the density on a bond between two like atoms of a non-metal or metalloid to those atoms.", "Electrons between the atoms, as in an electride, count as an atom's unless the density has a maximum there.", "The values leave out spin–orbit coupling."], "structure": {"cell": {"a": 4.452, "c": 5.634}, "sites": [["Pd", "1a", 0, 0, 0], ["Au", "1b", 0, 0, 0.5], ["Bi", "2d", "1/3", "2/3", 0.225]], "relaxed_in": "r²SCAN", "starting_structure": "a calculated one from the Open Quantum Materials Database"}, "values": {"mean_charges_e": {"Pd": -0.43, "Au": -0.51, "Bi": 0.47}, "mean_basin_volumes_Å3": {"Pd": 19.5, "Au": 24.3, "Bi": 26.5}}, "ground_state": {"method": "r²SCAN", "program": "our DFT code", "energy_above_hull_meV_per_atom": 0, "magnetic_order": "none"}, "run_times": {"this_property": ["Our DFT code, r²SCAN single point with Bader charges (4 atoms, 2,304 k-points): 24 s on 4 vCPUs (AMD EPYC)."]}}